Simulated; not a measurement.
{"guest": "Sb", "face": "IrAl(110)", "about": "Sb in place of Al, from the face inwards. That bears on whether it gathers at the face of a growing film of IrAl, or is buried in it. The face was cut from the crystal with a = 3.01 Å, with Al and Ir outermost.", "method": "Plane-wave PAW DFT in VASP 6.6.1, with its usual datasets at 450 eV. rev-vdW-DF2 made the structures, from the proposals of the learned potential PET-MAD. RPBE, BEEF-vdW and r²SCAN+rVV10 are single points on those, with all lengths scaled to each one's own lattice. The face is an ideal one, in a small cell with no other defect, and energies are electronic unless they say otherwise. The slab is Al24Ir24, 10.8 Å thick with its lowest 16 atoms held, in a cell of 0.51 nm² by 24.1 Å. Its k-mesh is 3×3 for structures and 5×5 for energies, which are extrapolated from a Gaussian smearing of 0.2 eV, and have a dipole correction. The slab's runs have no spin, and each state was tested for a magnet from one start in rev-vdW-DF2. Against rev-vdW-DF2's, lengths are +0.8% in RPBE, +0.5% in BEEF-vdW, -0.5% in r²SCAN+rVV10. The guest is counted from SbH3 less 3/2 H2, in the gas, and the atom that it replaces from solid Al, which needn't be in equilibrium with this compound.", "search": "One Al atom was replaced in each of 3 of its planes. At each site, PET-MAD relaxed 32 starts up to 1.5 Å off the site, and DFT the lowest one or two that stayed within 2.4 Å of it and left the other atoms on theirs. Any structure in which whole planes of the film had slid was set aside, even if lower, since these values are for the unfaulted film. The guest may be lower between the atoms, on top of the face, or where a neighbour has filled the site, none of which is sought here, and nor is any barrier.", "known_errors": ["Our check against measurements, mostly quoted ones, had only lone atoms in pure metals, with no halogen and only two on a lattice site. It added the interstitials' zero-point energies. For the deepest H's energy against the enthalpy of solution in the bulk, in 14 cases (H), rev-vdW-DF2 was off by a mean 0.11 eV (24% of their mean size), and by 21% in the changes between them, which met our mark. The first figure is 42% in RPBE, 52% in BEEF-vdW and 23% in r²SCAN+rVV10. For the face's state against the deepest, beside the enthalpy of segregation, in 15 cases (C, S, Si and H), rev-vdW-DF2 was off by a mean 0.29 eV (23% of their mean size), and by 56% in the changes between them, which missed our mark. The first figure is 25% in RPBE, 25% in BEEF-vdW and 30% in r²SCAN+rVV10. Those on a lattice site were off by 0.70 eV (50%) and 0.75 eV (79%), against measurements that we had marked beforehand as weak.", "In random samples, the differences between a case's states and tops moved by a mean 0.01 eV (1% of their mean size) and at most 0.10 eV, in 174 cases, with two more k-points each way in rev-vdW-DF2. Lone atoms' formation energies then moved by a mean 0.01 eV (1% of their mean size) and at most 0.14 eV, in 171 cases. The Bader charges' grid wasn't tested.", "Our DFT code, a second code with its own datasets, differed on the energies between states and tops by a mean 0.02 eV (1% of their mean size) and at most 0.14 eV, in 122 cases, and in r²SCAN+rVV10 by a mean 0.02 eV (1% of their mean size) and at most 0.15 eV, in 122 cases. It didn't repeat the formation energies.", "On lattice sites, a larger slab moved those differences in rev-vdW-DF2 by a mean 0.11 eV (13% of their mean size) and at most 0.53 eV, in 18 cases, and the formation energies by a mean 0.09 eV (5% of their mean size) and at most 0.59 eV, in 20 cases.", "Between the atoms, a larger slab moved those differences in rev-vdW-DF2 by a mean 0.08 eV (4% of their mean size) and at most 0.37 eV, in 9 cases, and the formation energies by a mean 0.05 eV (4% of their mean size) and at most 0.20 eV, in 9 cases.", "With three times the starts, on the same potential, 1 of 119 states and 1 of 15 tops were new or over 0.05 eV lower."], "sites": [{"site_under_the_outermost_atoms_Å": 0.0, "the_guest_lies": "in the site", "formation_energy_eV": {"rev-vdW-DF2": -1.19, "RPBE": -0.74, "BEEF-vdW": -1.11, "r²SCAN+rVV10": -1.15, "range": "0.45 eV, 43% of their mean size", "signs": "agree"}, "energy_over_that_at_4.4_Å_eV": {"rev-vdW-DF2": -3.51, "RPBE": -3.45, "BEEF-vdW": -3.5, "r²SCAN+rVV10": -3.8, "range": "0.35 eV, 10% of their mean size", "signs": "agree"}, "in_rev-vdW-DF2": {"move_off_the_site_Å": 0.69, "height_over_the_clean_face's_outermost_atoms_Å": 0.69, "nearest_neighbours_Å": {"Ir": [2.74, 2.74, 2.74, 2.74], "Al": [3.17, 3.17]}, "bader_charge_e": 0.44, "largest_move_of_a_film_atom_Å": 0.1, "it_and_its_neighbours_Å": "Sb 0.00 0.00 0.69; Ir -0.02 -2.57 -0.25; Ir 2.42 0.87 -0.25; Ir -2.42 -0.87 -0.25; Ir 0.02 2.57 -0.25; Al 2.51 -1.78 -0.07; Al -2.51 1.78 -0.07"}}, {"site_under_the_outermost_atoms_Å": 2.2, "the_guest_lies": "in the site", "formation_energy_eV": {"rev-vdW-DF2": 1.56, "RPBE": 1.99, "BEEF-vdW": 1.66, "r²SCAN+rVV10": 1.85, "range": "0.43 eV, 24% of their mean size", "signs": "agree"}, "energy_over_that_at_4.4_Å_eV": {"rev-vdW-DF2": -0.76, "RPBE": -0.72, "BEEF-vdW": -0.73, "r²SCAN+rVV10": -0.8, "range": "0.08 eV, 11% of their mean size", "signs": "agree"}, "in_rev-vdW-DF2": {"move_off_the_site_Å": 0.12, "height_over_the_clean_face's_outermost_atoms_Å": -2.12, "nearest_neighbours_Å": {"Ir": [2.56, 2.56, 2.64, 2.64, 2.64, 2.64, 2.76, 2.76], "Al": [3.04, 3.04]}, "bader_charge_e": 0.9, "largest_move_of_a_film_atom_Å": 0.23, "it_and_its_neighbours_Å": "Sb 0.00 0.00 -2.12; Ir -1.28 0.91 -0.10; Ir 1.28 -0.91 -0.10; Ir -0.01 2.63 -2.33; Ir 2.49 0.87 -2.33; Ir 0.01 -2.63 -2.33; Ir -2.49 -0.87 -2.33; Ir -1.24 0.87 -4.43; Ir 1.23 -0.88 -4.43; Al -2.48 1.75 -2.17; Al 2.48 -1.76 -2.17"}}, {"site_under_the_outermost_atoms_Å": 4.4, "the_guest_lies": "in the site", "formation_energy_eV": {"rev-vdW-DF2": 2.32, "RPBE": 2.71, "BEEF-vdW": 2.4, "r²SCAN+rVV10": 2.65, "range": "0.39 eV, 15% of their mean size", "signs": "agree"}, "in_rev-vdW-DF2": {"move_off_the_site_Å": 0.06, "height_over_the_clean_face's_outermost_atoms_Å": -4.33, "nearest_neighbours_Å": {"Ir": [2.6, 2.6, 2.64, 2.64, 2.64, 2.64, 2.67, 2.67], "Al": [3.04, 3.04, 3.11, 3.11, 3.11, 3.12]}, "bader_charge_e": 0.91, "largest_move_of_a_film_atom_Å": 0.15, "it_and_its_neighbours_Å": "Sb 0.00 0.00 -4.33; Ir -1.25 0.88 -2.23; Ir 1.25 -0.89 -2.23; Ir 2.49 0.88 -4.39; Ir 0.00 -2.64 -4.39; Ir 0.00 2.64 -4.39; Ir -2.49 -0.88 -4.39; Ir 1.24 -0.88 -6.53; Ir -1.24 0.88 -6.53; Al -2.48 1.75 -4.33; Al 2.48 -1.75 -4.33; Al 1.25 1.77 -2.10; Al -1.25 -1.77 -2.10; Al -1.25 -1.77 -6.57; Al 1.25 1.77 -6.57"}}], "run_times": ["rev-vdW-DF2 single points on a crystal at several volumes in VASP, 2 runs (1 to 2 atoms): 364 to 395 s each on 16 vCPUs (AMD EPYC).", "RPBE single points on a crystal at several volumes in VASP, 2 runs (1 to 2 atoms): 19 to 24 s each on 16 vCPUs (AMD EPYC).", "BEEF-vdW single points on a crystal at several volumes in VASP, 2 runs (1 to 2 atoms): 347 to 438 s each on 16 vCPUs (AMD EPYC).", "r²SCAN+rVV10 single points on a crystal at several volumes in VASP, 2 runs (1 to 2 atoms): 100 to 107 s each on 16 vCPUs (AMD EPYC).", "a search with the learned potential PET-MAD, 4 runs (48 atoms): 42 to 55 s each on 16 vCPUs (AMD EPYC).", "rev-vdW-DF2 relaxation of a slab in VASP, with the learned potential PET-MAD choosing the steps, 5 runs (48 atoms): 317 to 638 s each on 16 vCPUs (AMD EPYC, Intel Xeon).", "rev-vdW-DF2 single point on a slab in VASP, with Bader's charges by critic2, 4 runs (48 atoms): 269 to 350 s each on 16 vCPUs (AMD EPYC).", "RPBE, BEEF-vdW and r²SCAN+rVV10 single points on a slab in VASP, 4 runs (48 atoms): 779 to 1,973 s each on 16 vCPUs (AMD EPYC, Intel Xeon).", "rev-vdW-DF2 test for spin in VASP, 4 runs (48 atoms): 446 to 848 s each on 16 vCPUs (AMD EPYC, Intel Xeon).", "rev-vdW-DF2 relaxation of a molecule, and its single points in four functionals, in VASP, 2 runs (2 to 4 atoms): 132 to 213 s each on 16 vCPUs (AMD EPYC)."]}